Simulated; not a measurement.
{"formula": "Ag4NiF6", "space_group": "P4/mnc", "property": "magnetic ground state among collinear orders", "method": {"name": "r²SCAN+U (U = 2.4 eV on Ni)", "program": "dft", "known_error": "On oxides and halides with a U in our tests, it told rightly whether a magnet has a net moment or is an antiferromagnet in 158 of 184, missed measured ordered moments by 0.3 μB on average, and gave an order to 10 of 11 that really have none. Its competing phases and elements may have used any of our builds. Put on one zero, their energies agreed within 0.13 meV per atom in nine of ten, but about one magnetic run in fifty ended in another state."}, "notes": ["The moments are spins alone, and a site's is that within a sphere whose radius is about 0.4 of its atom's shortest bond.", "A label such as F1 counts that element's sites, in the structure's order.", "In our tests on five chlorides and bromides, the gap in r²SCAN with a U was up to 1.5 eV too narrow. We have tested no fluoride, whose gap may be several eV too narrow."], "caution": "Some of these results are doubtful; see the notes after them.", "structure": {"cell": {"a": 6.529, "c": 7.132}, "sites": [["Ag", "8g", 0.1515, 0.6515, 0.25], ["Ni", "2a", 0, 0, 0], ["F", "4e", 0, 0, 0.2771], ["F", "8h", 0.1019, 0.2927, 0]], "relaxed_in": "r²SCAN+U (U = 2.4 eV on Ni)", "starting_structure": "a calculated one from the Alexandria database"}, "values": {"magnetic_order": "ferromagnetic", "kind_of_order_is_decided_in_this_method": false, "net_moment_μB_per_formula_unit": 2.0, "magnetisation_T": 0.15, "site_moments_μB": {"Ni": 1.72, "F1": 0.04, "F2": 0.03}, "list_of_orders": [{"order": "spins opposed in half of the Ni–Ni pairs at 5.83 Å, all at 6.53 Å and all at 7.13 Å", "energy_meV_per_magnetic_atom": -0.2}, {"order": "spins opposed in half of the Ni–Ni pairs at 5.83 Å, half at 6.53 Å and all at 7.13 Å", "energy_meV_per_magnetic_atom": -0.2}, {"order": "spins opposed in half of the Ni–Ni pairs at 5.83 Å, none at 6.53 Å and all at 7.13 Å", "energy_meV_per_magnetic_atom": -0.1}, {"order": "spins opposed in half of the Ni–Ni pairs at 5.83 Å, all at 6.53 Å and none at 7.13 Å", "energy_meV_per_magnetic_atom": -0.1}, {"order": "spins opposed in all of the Ni–Ni pairs at 5.83 Å, none at 6.53 Å and none at 7.13 Å", "energy_meV_per_magnetic_atom": -0.1}, {"order": "parallel spins", "energy_meV_per_magnetic_atom": 0}]}, "ground_state": {"method": "r²SCAN+U", "program": "dft", "energy_above_hull_meV_per_atom": 51}, "notes_on_the_results": {"notes": ["By their coarse meshes of k-points, the list's energies can be several meV off.", "The lowest orders that were compared lie within 1 meV per magnetic atom of each other, so in this method the crystal would order only below about 10 K, if at all, unless other pairs of spins couple more strongly.", "The magnetic order is undecided, since the lowest states are too close to rank with confidence. One of them has opposed spins and no net moment, and the values are for another.", "No state is clearly lower than this one, of those found from eight collinear starts. The list's distances and energies, per Ni, are from rougher runs with fewer k-points, on the structure relaxed from parallel spins. With the two compared states relaxed and with the full k-points, the lowest of them lies 0.1 meV per Ni below this state, which is too little to count. The list leaves out further states, from −0.1 up."]}}